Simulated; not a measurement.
{"formula": "VPd6Al", "space_group": "P4/mmm", "property": "Bader charges", "method": {"name": "r²SCAN, with Bader's analysis of the density", "program": "our DFT code", "known_error": "In our tests on over 100 crystals, our DFT code's and VASP's mean charges of an element differed by 0.01 e in the median, and by about 0.3 e at most, in perchlorates, where our DFT code's match a calculation with all the electrons."}, "notes": ["Sites are numbered by element in the order of the structure's list, and are given only where an element's atoms differ by 0.05 e or more.", "A Bader charge is not an oxidation state: in a salt it's usually smaller, and in an alloy it also counts how the atoms share the space.", "Our own script averages the atoms' charges, and gives any maximum of the density on a bond between two like atoms of a non-metal or metalloid to those atoms.", "Electrons between the atoms, as in an electride, count as an atom's unless the density has a maximum there.", "The remaining notes are on the crystal's structure and ground state.", "r²SCAN can give a metal moments that are too large, or that the real one lacks, and can choose the wrong order."], "structure": {"cell": {"a": 3.866, "c": 7.754}, "sites": [["V", "1a", 0, 0, 0], ["Pd", "1c", 0.5, 0.5, 0], ["Pd", "1d", 0.5, 0.5, 0.5], ["Pd", "4i", 0, 0.5, 0.2488], ["Al", "1b", 0, 0, 0.5]], "relaxed_in": "r²SCAN", "starting_structure": "a calculated one from the Alexandria database"}, "values": {"mean_charges_e": {"V": 1.3, "Pd": -0.5, "Al": 1.69}, "charges_of_unlike_sites_e": {"Pd1": -0.41, "Pd2": -0.61, "Pd3": -0.49}, "mean_basin_volumes_Å3": {"V": 10.0, "Pd": 16.4, "Al": 7.5}}, "ground_state": {"method": "r²SCAN", "program": "our DFT code", "energy_above_hull_meV_per_atom": 2, "magnetic_order": "antiferromagnetic"}, "run_times": {"this_property": ["Our DFT code, r²SCAN single point with Bader charges (16 atoms, 392 k-points, spin-polarised): 29 s on 16 vCPUs (AMD EPYC)."]}}